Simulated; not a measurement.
{"formula": "TaSb", "space_group": "P4/nmm", "property": "Mössbauer parameters", "of": {"nucleus": "121Sb"}, "method": {"name": "r²SCAN+rVV10", "program": "dft", "known_error": "In our tests its isomer shifts missed 16 measured ones by 0.5 mm/s on average, and its quadrupole couplings missed 83 measured ones of various elements, three of them Sb's, by 10% in the median."}, "notes": ["The parameters are for atoms at rest. Velocities are for the γ ray of 37.13 keV. The coupling is eQVzz, for the ground level's tabulated quadrupole moment Q of −543 mb (Stone, IAEA, INDC(NDS)-0833, 2021).", "The isomer shift is against InSb, from the density at the nucleus by a straight line that is fitted to the measured shifts of 16 sites. In our tests that line put InSb itself at +0.47 mm/s, and not at zero. How well it ranks similar crystals hasn't been tested.", "Spin–orbit coupling is left out, which can move the gradients at and beside Ta and Sb. In our tests it moved some heavy elements' by next to nothing, and Bi's in Bi₂Se₃ by over half."], "structure": {"origin_choice": 2, "cell": {"a": 3.542, "c": 6.553}, "sites": [["Ta", "2c", 0.25, 0.25, 0.1253], ["Sb", "2c", 0.25, 0.25, 0.6726]], "relaxed_in": "r²SCAN+rVV10", "starting_structure": "a calculated one from the Alexandria database"}, "values": {"sites": {"Sb": {"isomer_shift_mm_per_s": 0.02, "quadrupole_coupling_mm_per_s": -2.91, "Vzz_1e21_V_per_m2": 6.65, "asymmetry": 0, "Vzz_axis": "along c (towards a neighbouring Ta)"}}}, "ground_state": {"method": "r²SCAN+rVV10", "program": "dft", "energy_above_hull_meV_per_atom": 101, "magnetic_order": "none"}, "notes_on_the_results": {"notes": ["By Löwdin's projections, Sb's valence shell holds 1.62 s and 3.39 p electrons, of which the p orbital along the axis of Vzz holds 1.12 electrons, and the two across it 1.14 each on average. These counts move charge from anions to cations, so they compare only between sites with like neighbours, and to about 0.03 electron. In our tests an imbalance of under 0.2 electron followed the gradient poorly. In a few test crystals an s electron was worth about −19 mm/s of shift, and a p electron +1.", "The remaining notes are on the crystal's structure and ground state.", "Spin–orbit coupling takes the ground state's density of states at the Fermi level from 0.25 to 0.17 per eV per atom."]}, "run_times": {"this_property": ["r²SCAN+rVV10 single point with electric field gradients, 2 runs (4 atoms): 6 s (4,608 k-points) and 13 s (11,616 k-points) on 16 vCPUs (AMD EPYC).", "r²SCAN+rVV10 single point (4 atoms, 2,366 k-points): 16 s on 4 vCPUs (AMD EPYC).", "Together these used 6.1 vCPU-minutes."]}}